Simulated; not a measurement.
{"material": "amorphous Hf₀.₆Ga₀.₄O₁.₁N₀.₄₇ on 4H-SiC", "family": "amorphous insulators on GaN and silicon carbide", "design": {"channel": "4H-SiC", "host": "Hf", "guest": "Ga", "share": 0.4, "nitrogen": 0.3}, "what": "one periodic stack of amorphous Hf₀.₆Ga₀.₄O₁.₁N₀.₄₇ and 4H-SiC(0001), with two interfaces", "formula": "Ga16Hf24C120H24N22O51Si120", "method": "Quenched from the melt with the learned potential PET-MAD, and partly relaxed in r²SCAN with the channel's inner planes held. The barriers use this stack's line-up, HSE06 edges for the channel, and dielectric-dependent PBE0 edges for the vibrating glass. The channel is two mirrored halves, whose backs are capped with hydrogen and face each other across a gap.", "check_against_measurements": {"summary": "Barriers for holes were compared with 18 photoemission values from three groups, mostly of simple oxides on GaN. A change of insulator within one group's values was 0.63 eV off, against 1.03 eV for predicting no change, but among the metal oxides alone it was hardly better than predicting no change. Barriers for electrons failed the same check (1.6 eV off, no better than no change), and oxynitrides, the interface's own dipole and the other properties are unchecked.", "properties": {"barrier for holes": {"bar": "missed, with an error in a change of 0.63 eV, where 0.5 was allowed and predicting no change gives 1.03", "least_change_taken_as_resolved": "0.65 eV"}}, "failed": {"barrier for electrons": "an error in a change of 1.63 eV, against a bar of 0.50 and 1.60 for predicting no change"}}, "known_limit": "Against 12 measured cases on GaN and SiC, ten of this method's conduction edges were within about 0.8 eV, as often high as low. MgO's was about 3 eV too low, and that of an oxide of Al and Ti 1.5 eV too high. So a change in the barrier for electrons between insulators was no better than predicting none.", "caveats": ["By our own rule, a cell is partly crystallised if its cations' strongest Bragg peak is over half a perfect crystal's. Glassy ones have 0.15 to 0.4 of it, and some lie between.", "The hybrid's gaps of these glasses can miss those of real films by about 2 eV either way. Silica's is 9.9 eV against a measured 8.9 (Afanas'ev and Stesmans, 2000), and MgO's barriers on GaN are 2.3 eV for holes and 0.1 for electrons, against a measured 1.2 and 2.8 (Supardan and colleagues, 2019)."], "against_photoemission": "This very pair wasn't compared. In the check's HfO₂ on 4H-SiC, the insulator's conduction edge over the channel's valence edge is 0.23 eV above one group's measured value, and the barrier for holes is 0.57 eV above one group's measured value. Nitrogen moves the valence edge, and this design may miss by another amount.", "quench_ps": 14.1, "partly_crystallised": false, "strongest_bragg_peak_of_the_cations": 0.322, "barriers_ev": {"electrons": 0.067, "holes": 1.121}, "r2scan_gap_at_one_k_point_ev": 2.277, "largest_force_left_ev_angstrom": 0.09, "structure_from_learned_potential": {"lattice_angstrom": [[9.228, 5.328, 0.0], [-9.228, 5.328, 0.0], [0.0, 0.0, 43.851]], "sites_fractional": [["Si", 0.0023, 0.5039, 0.6254], ["Si", 0.1691, 0.8371, 0.6244], ["Si", 0.0032, 0.0057, 0.6264], ["Si", 0.171, 0.3376, 0.6259], ["Si", 0.3343, 0.6746, 0.6262], ["Si", 0.3374, 0.1705, 0.6251], ["Si", 0.5034, 0.5073, 0.624], ["Si", 0.67, 0.8378, 0.6249], ["Si", 0.5016, 0.0065, 0.6253], ["Si", 0.6693, 0.3404, 0.6265], ["Si", 0.8358, 0.6731, 0.6249], ["Si", 0.8397, 0.1747, 0.6248], ["C", 0.1678, 0.6696, 0.6108], ["C", 0.3362, 0.0045, 0.6105], ["C", 0.1698, 0.1695, 0.6112], ["C", 0.3349, 0.5069, 0.6112], ["C", 0.5021, 0.8391, 0.6112], ["C", 0.5026, 0.3377, 0.6107], ["C", 0.6701, 0.6722, 0.6099], ["C", 0.8373, 0.006, 0.6111], ["C", 0.6703, 0.1727, 0.6118], ["C", 0.8353, 0.5048, 0.6113], ["C", 0.0024, 0.839, 0.6112], ["C", 0.0045, 0.3381, 0.6109], ["Si", 0.1669, 0.6667, 0.5677], ["Si", 0.3339, 0.0009, 0.5675], ["Si", 0.1671, 0.1669, 0.5679], ["Si", 0.3332, 0.5013, 0.5679], ["Si", 0.5, 0.8341, 0.5679], ["Si", 0.5005, 0.3339, 0.5677], ["Si", 0.6672, 0.6674, 0.5673], ["Si", 0.8343, 0.0012, 0.5678], ["Si", 0.6672, 0.1677, 0.568], ["Si", 0.8332, 0.5006, 0.5679], ["Si", 0.0002, 0.8345, 0.5678], ["Si", 0.0009, 0.334, 0.5677], ["C", 0.1667, 0.5, 0.5533], ["C", 0.3333, 0.8333, 0.5533], ["C", 0.1667, 1.0, 0.5533], ["C", 0.3333, 0.3333, 0.5533], ["C", 0.5, 0.6667, 0.5533], ["C", 0.5, 0.1667, 0.5533], ["C", 0.6667, 0.5, 0.5533], ["C", 0.8333, 0.8333, 0.5533], ["C", 0.6667, 1.0, 0.5533], ["C", 0.8333, 0.3333, 0.5533], ["C", 0.0, 0.6667, 0.5533], ["C", 0.0, 0.1667, 0.5533], ["Si", 0.1667, 0.5, 0.5101], ["Si", 0.3333, 0.8333, 0.5101], ["Si", 0.1667, 1.0, 0.5101], ["Si", 0.3333, 0.3333, 0.5101], ["Si", 0.5, 0.6667, 0.5101], ["Si", 0.5, 0.1667, 0.5101], ["Si", 0.6667, 0.5, 0.5101], ["Si", 0.8333, 0.8333, 0.5101], ["Si", 0.6667, 1.0, 0.5101], ["Si", 0.8333, 0.3333, 0.5101], ["Si", 0.0, 0.6667, 0.5101], ["Si", 0.0, 0.1667, 0.5101], ["C", 0.1667, 0.6667, 0.4957], ["C", 0.3333, 0.0, 0.4957], ["C", 0.1667, 0.1667, 0.4957], ["C", 0.3333, 0.5, 0.4957], ["C", 0.5, 0.8333, 0.4957], ["C", 0.5, 0.3333, 0.4957], ["C", 0.6667, 0.6667, 0.4957], ["C", 0.8333, 0.0, 0.4957], ["C", 0.6667, 0.1667, 0.4957], ["C", 0.8333, 0.5, 0.4957], ["C", 0.0, 0.8333, 0.4957], ["C", 0.0, 0.3333, 0.4957], ["Si", 0.1667, 0.6667, 0.4527], ["Si", 0.3333, 0.0, 0.4527], ["Si", 0.1667, 0.1667, 0.4527], ["Si", 0.3333, 0.5, 0.4527], ["Si", 0.5, 0.8333, 0.4527], ["Si", 0.5, 0.3333, 0.4527], ["Si", 0.6667, 0.6667, 0.4527], ["Si", 0.8333, 0.0, 0.4527], ["Si", 0.6667, 0.1667, 0.4527], ["Si", 0.8333, 0.5, 0.4527], ["Si", 0.0, 0.8333, 0.4527], ["Si", 0.0, 0.3333, 0.4527], ["C", 1.0, 0.5, 0.4384], ["C", 0.1667, 0.8333, 0.4384], ["C", 0.0, 0.0, 0.4384], ["C", 0.1667, 0.3333, 0.4384], ["C", 0.3333, 0.6667, 0.4384], ["C", 0.3333, 0.1667, 0.4384], ["C", 0.5, 0.5, 0.4384], ["C", 0.6667, 0.8333, 0.4384], ["C", 0.5, 1.0, 0.4384], ["C", 0.6667, 0.3333, 0.4384], ["C", 0.8333, 0.6667, 0.4384], ["C", 0.8333, 0.1667, 0.4384], ["Si", 1.0, 0.5, 0.3953], ["Si", 0.1667, 0.8333, 0.3953], ["Si", 0.0, 0.0, 0.3953], ["Si", 0.1667, 0.3333, 0.3953], ["Si", 0.3333, 0.6667, 0.3953], ["Si", 0.3333, 0.1667, 0.3953], ["Si", 0.5, 0.5, 0.3953], ["Si", 0.6667, 0.8333, 0.3953], ["Si", 0.5, 1.0, 0.3953], ["Si", 0.6667, 0.3333, 0.3953], ["Si", 0.8333, 0.6667, 0.3953], ["Si", 0.8333, 0.1667, 0.3953], ["C", 0.1667, 0.6667, 0.3809], ["C", 0.3333, 0.0, 0.3809], ["C", 0.1667, 0.1667, 0.3809], ["C", 0.3333, 0.5, 0.3809], ["C", 0.5, 0.8333, 0.3809], ["C", 0.5, 0.3333, 0.3809], ["C", 0.6667, 0.6667, 0.3809], ["C", 0.8333, 0.0, 0.3809], ["C", 0.6667, 0.1667, 0.3809], ["C", 0.8333, 0.5, 0.3809], ["C", 0.0, 0.8333, 0.3809], ["C", 0.0, 0.3333, 0.3809], ["H", 0.1667, 0.6667, 0.3565], ["H", 0.3333, 0.0, 0.3565], ["H", 0.1667, 0.1667, 0.3565], ["H", 0.3333, 0.5, 0.3565], ["H", 0.5, 0.8333, 0.3565], ["H", 0.5, 0.3333, 0.3565], ["H", 0.6667, 0.6667, 0.3565], ["H", 0.8333, 0.0, 0.3565], ["H", 0.6667, 0.1667, 0.3565], ["H", 0.8333, 0.5, 0.3565], ["H", 0.0, 0.8333, 0.3565], ["H", 0.0, 0.3333, 0.3565], ["Si", 0.0028, 0.5098, 0.0022], ["Si", 0.1721, 0.8365, 0.0004], ["Si", 0.0001, 0.9993, 0.9999], ["Si", 0.1729, 0.3329, 0.0024], ["Si", 0.3333, 0.6657, 0.0001], ["Si", 0.3344, 0.1658, 0.9999], ["Si", 0.4992, 0.4989, 0.999], ["Si", 0.6631, 0.8293, 0.999], ["Si", 0.4994, 0.0017, 0.9987], ["Si", 0.6706, 0.3324, 0.9971], ["Si", 0.8323, 0.6673, 0.0], ["Si", 0.8274, 0.159, 0.0013], ["C", 0.1712, 0.6701, 0.0155], ["C", 0.3358, 0.0018, 0.0146], ["C", 0.1668, 0.1644, 0.0149], ["C", 0.3357, 0.5011, 0.0149], ["C", 0.4997, 0.8341, 0.0131], ["C", 0.5034, 0.3339, 0.0127], ["C", 0.6656, 0.6654, 0.0139], ["C", 0.8309, 0.9952, 0.0143], ["C", 0.6656, 0.1664, 0.014], ["C", 0.8313, 0.5006, 0.0141], ["C", 0.001, 0.8325, 0.0137], ["C", 0.0002, 0.3338, 0.0129], ["Si", 0.1678, 0.6676, 0.058], ["Si", 0.3341, 0.0005, 0.0574], ["Si", 0.1667, 0.1659, 0.0577], ["Si", 0.3341, 0.5004, 0.0578], ["Si", 0.5001, 0.8338, 0.0569], ["Si", 0.5012, 0.3336, 0.0566], ["Si", 0.6664, 0.6663, 0.0572], ["Si", 0.8325, 0.9986, 0.0574], ["Si", 0.6658, 0.1667, 0.0572], ["Si", 0.8321, 0.5, 0.0574], ["Si", 0.0001, 0.8331, 0.0572], ["Si", 0.9999, 0.3334, 0.0573], ["C", 0.1667, 0.5, 0.0716], ["C", 0.3333, 0.8333, 0.0716], ["C", 0.1667, 1.0, 0.0716], ["C", 0.3333, 0.3333, 0.0716], ["C", 0.5, 0.6667, 0.0716], ["C", 0.5, 0.1667, 0.0716], ["C", 0.6667, 0.5, 0.0716], ["C", 0.8333, 0.8333, 0.0716], ["C", 0.6667, 1.0, 0.0716], ["C", 0.8333, 0.3333, 0.0716], ["C", 0.0, 0.6667, 0.0716], ["C", 0.0, 0.1667, 0.0716], ["Si", 0.1667, 0.5, 0.1148], ["Si", 0.3333, 0.8333, 0.1148], ["Si", 0.1667, 1.0, 0.1148], ["Si", 0.3333, 0.3333, 0.1148], ["Si", 0.5, 0.6667, 0.1148], ["Si", 0.5, 0.1667, 0.1148], ["Si", 0.6667, 0.5, 0.1148], ["Si", 0.8333, 0.8333, 0.1148], ["Si", 0.6667, 1.0, 0.1148], ["Si", 0.8333, 0.3333, 0.1148], ["Si", 0.0, 0.6667, 0.1148], ["Si", 0.0, 0.1667, 0.1148], ["C", 0.1667, 0.6667, 0.1292], ["C", 0.3333, 0.0, 0.1292], ["C", 0.1667, 0.1667, 0.1292], ["C", 0.3333, 0.5, 0.1292], ["C", 0.5, 0.8333, 0.1292], ["C", 0.5, 0.3333, 0.1292], ["C", 0.6667, 0.6667, 0.1292], ["C", 0.8333, 0.0, 0.1292], ["C", 0.6667, 0.1667, 0.1292], ["C", 0.8333, 0.5, 0.1292], ["C", 0.0, 0.8333, 0.1292], ["C", 0.0, 0.3333, 0.1292], ["Si", 0.1667, 0.6667, 0.1723], ["Si", 0.3333, 0.0, 0.1723], ["Si", 0.1667, 0.1667, 0.1723], ["Si", 0.3333, 0.5, 0.1723], ["Si", 0.5, 0.8333, 0.1723], ["Si", 0.5, 0.3333, 0.1723], ["Si", 0.6667, 0.6667, 0.1723], ["Si", 0.8333, 0.0, 0.1723], ["Si", 0.6667, 0.1667, 0.1723], ["Si", 0.8333, 0.5, 0.1723], ["Si", 0.0, 0.8333, 0.1723], ["Si", 0.0, 0.3333, 0.1723], ["C", 1.0, 0.5, 0.1865], ["C", 0.1667, 0.8333, 0.1865], ["C", 0.0, 0.0, 0.1865], ["C", 0.1667, 0.3333, 0.1865], ["C", 0.3333, 0.6667, 0.1865], ["C", 0.3333, 0.1667, 0.1865], ["C", 0.5, 0.5, 0.1865], ["C", 0.6667, 0.8333, 0.1865], ["C", 0.5, 1.0, 0.1865], ["C", 0.6667, 0.3333, 0.1865], ["C", 0.8333, 0.6667, 0.1865], ["C", 0.8333, 0.1667, 0.1865], ["Si", 1.0, 0.5, 0.2297], ["Si", 0.1667, 0.8333, 0.2297], ["Si", 0.0, 0.0, 0.2297], ["Si", 0.1667, 0.3333, 0.2297], ["Si", 0.3333, 0.6667, 0.2297], ["Si", 0.3333, 0.1667, 0.2297], ["Si", 0.5, 0.5, 0.2297], ["Si", 0.6667, 0.8333, 0.2297], ["Si", 0.5, 1.0, 0.2297], ["Si", 0.6667, 0.3333, 0.2297], ["Si", 0.8333, 0.6667, 0.2297], ["Si", 0.8333, 0.1667, 0.2297], ["C", 0.1667, 0.6667, 0.2441], ["C", 0.3333, 0.0, 0.2441], ["C", 0.1667, 0.1667, 0.2441], ["C", 0.3333, 0.5, 0.2441], ["C", 0.5, 0.8333, 0.2441], ["C", 0.5, 0.3333, 0.2441], ["C", 0.6667, 0.6667, 0.2441], ["C", 0.8333, 0.0, 0.2441], ["C", 0.6667, 0.1667, 0.2441], ["C", 0.8333, 0.5, 0.2441], ["C", 0.0, 0.8333, 0.2441], ["C", 0.0, 0.3333, 0.2441], ["H", 0.1667, 0.6667, 0.2685], ["H", 0.3333, 0.0, 0.2685], ["H", 0.1667, 0.1667, 0.2685], ["H", 0.3333, 0.5, 0.2685], ["H", 0.5, 0.8333, 0.2685], ["H", 0.5, 0.3333, 0.2685], ["H", 0.6667, 0.6667, 0.2685], ["H", 0.8333, 0.0, 0.2685], ["H", 0.6667, 0.1667, 0.2685], ["H", 0.8333, 0.5, 0.2685], ["H", 0.0, 0.8333, 0.2685], ["H", 0.0, 0.3333, 0.2685], ["N", 0.0098, 0.526, 0.9632], ["Hf", 0.5941, 0.0528, 0.7545], ["Hf", 0.7175, 0.7721, 0.8555], ["O", 0.1756, 0.3297, 0.9643], ["Hf", 0.7974, 0.9117, 0.7655], ["O", 0.34, 0.695, 0.6643], ["Ga", 0.7802, 0.2862, 0.8697], ["N", 0.3461, 0.5214, 0.7197], ["O", 0.8473, 0.1838, 0.6637], ["O", 0.6696, 0.1751, 0.7131], ["N", 0.75, 0.433, 0.8882], ["O", 0.6639, 0.663, 0.7097], ["O", 0.4664, 0.267, 0.9116], ["Ga", 0.5073, 0.1897, 0.6896], ["Hf", 0.1699, 0.6889, 0.9341], ["O", 0.0602, 0.2488, 0.9127], ["N", 0.6708, 0.3452, 0.6665], ["N", 0.3415, 0.4265, 0.902], ["Ga", 0.304, 0.0918, 0.8645], ["N", 0.8476, 0.8932, 0.9023], ["O", 0.5526, 0.5692, 0.8426], ["Hf", 0.0325, 0.2522, 0.7659], ["N", 0.1546, 0.9319, 0.8388], ["Ga", 0.8313, 0.8466, 0.943], ["N", 0.2356, 0.396, 0.7826], ["N", 0.159, 0.6847, 0.7275], ["O", 0.502, 0.8682, 0.7135], ["O", 0.8325, 0.6803, 0.6625], ["O", 0.0877, 0.8848, 0.7133], ["Hf", 0.5251, 0.2207, 0.8074], ["O", 0.8706, 0.7961, 0.7442], ["O", 0.7136, 0.4323, 0.8163], ["Ga", 0.5639, 0.0092, 0.8663], ["O", 0.2545, 0.4739, 0.8417], ["N", 0.7902, 0.7939, 0.8067], ["O", 0.0723, 0.5623, 0.8525], ["O", 0.1786, 0.8385, 0.6609], ["Hf", 0.1575, 0.4479, 0.8825], ["O", 0.5361, 0.4998, 0.782], ["Ga", 0.9902, 0.6988, 0.7399], ["O", 0.3483, 0.1773, 0.6633], ["N", 0.4479, 0.0004, 0.7951], ["Ga", 0.2417, 0.8794, 0.8065], ["O", 0.6141, 0.6406, 0.8989], ["O", 0.415, 0.0176, 0.8852], ["O", 0.1894, 0.8366, 0.9636], ["O", 0.89, 0.5949, 0.7752], ["O", 0.8275, 0.155, 0.9637], ["O", 0.3819, 0.0386, 0.7215], ["Hf", 0.8389, 0.5148, 0.9334], ["O", 0.0047, 0.4551, 0.9121], ["Hf", 0.8575, 0.3801, 0.6949], ["Hf", 0.0325, 0.1857, 0.6957], ["Hf", 0.4967, 0.6749, 0.6913], ["N", 0.6742, 0.8432, 0.6638], ["Hf", 0.2612, 0.2344, 0.9275], ["O", 0.5819, 0.8525, 0.772], ["O", 0.5015, 0.0134, 0.9613], ["N", 0.1726, 0.3244, 0.6646], ["O", 0.8263, 0.6707, 0.9611], ["O", 0.3306, 0.6604, 0.9623], ["O", 0.4848, 0.5027, 0.9618], ["O", 0.9133, 0.987, 0.8499], ["Ga", 0.6724, 0.5158, 0.6857], ["O", 0.8372, 0.5356, 0.714], ["O", 0.992, 0.994, 0.9627], ["N", 0.1693, 0.2017, 0.7309], ["Hf", 0.8978, 0.0979, 0.8866], ["Ga", 0.1739, 0.5225, 0.7238], ["Hf", 0.2866, 0.839, 0.6969], ["Ga", 0.8285, 0.4082, 0.7863], ["Hf", 0.0221, 0.8808, 0.8837], ["O", 0.475, 0.3351, 0.712], ["O", 0.5697, 0.8598, 0.8451], ["Ga", 0.7342, 0.6024, 0.7955], ["O", 0.9541, 0.284, 0.8614], ["N", 0.1754, 0.0803, 0.8957], ["Ga", 0.481, 0.844, 0.8066], ["O", 0.9861, 0.3905, 0.7938], ["O", 0.9958, 0.4944, 0.6624], ["Hf", 0.6828, 0.0073, 0.6882], ["O", 0.2766, 0.7187, 0.8065], ["O", 0.2967, 0.6495, 0.9044], ["N", 0.9997, 0.3384, 0.7234], ["N", 0.5056, 0.5138, 0.6629], ["Hf", 0.4515, 0.6102, 0.928], ["O", 0.3283, 0.1636, 0.9631], ["O", 0.1231, 0.883, 0.7763], ["Hf", 0.5351, 0.4317, 0.8806], ["Hf", 0.3774, 0.3899, 0.7485], ["Hf", 0.2148, 0.0436, 0.7451], ["Ga", 0.934, 0.5886, 0.8711], ["Hf", 0.3812, 0.4189, 0.8171], ["O", 0.6581, 0.2587, 0.7703], ["Hf", 0.5633, 0.1542, 0.9278], ["O", 0.9966, 0.0072, 0.6645], ["O", 0.864, 0.7051, 0.8563], ["O", 0.6586, 0.8137, 0.9611], ["Hf", 0.9968, 0.329, 0.9488], ["O", 0.0047, 0.0594, 0.7833], ["O", 0.5018, 0.0179, 0.6636], ["Ga", 0.9991, 0.9311, 0.8142], ["O", 0.3617, 0.2058, 0.7771], ["N", 0.6884, 0.3336, 0.9572], ["N", 0.836, 0.001, 0.7163], ["N", 0.7089, 0.1143, 0.8982], ["Ga", 0.3475, 0.3485, 0.6809], ["N", 0.4174, 0.2748, 0.8437], ["O", 0.6423, 0.1731, 0.84], ["Ga", 0.1474, 0.5254, 0.8155], ["N", 0.0195, 0.7126, 0.908], ["O", 0.7962, 0.1119, 0.769], ["Hf", 0.868, 0.837, 0.6974]]}, "structure_after_r2scan": {"lattice_angstrom": [[9.228, 5.328, 0.0], [-9.228, 5.328, 0.0], [0.0, 0.0, 43.851]], "sites_fractional": [["Si", 0.9998, 0.5, 0.6253], ["Si", 0.1677, 0.834, 0.6243], ["Si", 0.0008, 0.0009, 0.6261], ["Si", 0.1681, 0.3331, 0.6257], ["Si", 0.3323, 0.6701, 0.6257], ["Si", 0.3352, 0.1672, 0.6248], ["Si", 0.5014, 0.5028, 0.6238], ["Si", 0.6677, 0.8334, 0.6249], ["Si", 0.4996, 0.0022, 0.6249], ["Si", 0.6671, 0.3355, 0.6263], ["Si", 0.8334, 0.6685, 0.6247], ["Si", 0.8373, 0.1701, 0.6246], ["C", 0.1659, 0.6663, 0.6108], ["C", 0.3344, 0.0014, 0.6104], ["C", 0.1676, 0.1658, 0.6111], ["C", 0.3329, 0.5029, 0.6111], ["C", 0.5, 0.8353, 0.6111], ["C", 0.501, 0.3342, 0.6105], ["C", 0.6683, 0.6685, 0.6098], ["C", 0.8353, 0.0023, 0.611], ["C", 0.6685, 0.1686, 0.6116], ["C", 0.8336, 0.5012, 0.6112], ["C", 0.0007, 0.8351, 0.6113], ["C", 0.0021, 0.3347, 0.6108], ["Si", 0.1665, 0.6661, 0.5677], ["Si", 0.3336, 0.0004, 0.5675], ["Si", 0.1666, 0.1661, 0.5679], ["Si", 0.3329, 0.5006, 0.5679], ["Si", 0.4997, 0.8335, 0.5678], ["Si", 0.5004, 0.3334, 0.5676], ["Si", 0.6669, 0.6669, 0.5673], ["Si", 0.8339, 0.0004, 0.5678], ["Si", 0.6669, 0.1671, 0.5679], ["Si", 0.8329, 0.5, 0.5679], ["Si", 0.9999, 0.8338, 0.5678], ["Si", 0.0005, 0.3334, 0.5677], ["C", 0.1667, 0.5, 0.5533], ["C", 0.3333, 0.8333, 0.5533], ["C", 0.1667, 1.0, 0.5533], ["C", 0.3333, 0.3333, 0.5533], ["C", 0.5, 0.6667, 0.5533], ["C", 0.5, 0.1667, 0.5533], ["C", 0.6667, 0.5, 0.5533], ["C", 0.8333, 0.8333, 0.5533], ["C", 0.6667, 1.0, 0.5533], ["C", 0.8333, 0.3333, 0.5533], ["C", 0.0, 0.6667, 0.5533], ["C", 0.0, 0.1667, 0.5533], ["Si", 0.1667, 0.5, 0.5101], ["Si", 0.3333, 0.8333, 0.5101], ["Si", 0.1667, 1.0, 0.5101], ["Si", 0.3333, 0.3333, 0.5101], ["Si", 0.5, 0.6667, 0.5101], ["Si", 0.5, 0.1667, 0.5101], ["Si", 0.6667, 0.5, 0.5101], ["Si", 0.8333, 0.8333, 0.5101], ["Si", 0.6667, 1.0, 0.5101], ["Si", 0.8333, 0.3333, 0.5101], ["Si", 0.0, 0.6667, 0.5101], ["Si", 0.0, 0.1667, 0.5101], ["C", 0.1667, 0.6667, 0.4957], ["C", 0.3333, 0.0, 0.4957], ["C", 0.1667, 0.1667, 0.4957], ["C", 0.3333, 0.5, 0.4957], ["C", 0.5, 0.8333, 0.4957], ["C", 0.5, 0.3333, 0.4957], ["C", 0.6667, 0.6667, 0.4957], ["C", 0.8333, 0.0, 0.4957], ["C", 0.6667, 0.1667, 0.4957], ["C", 0.8333, 0.5, 0.4957], ["C", 0.0, 0.8333, 0.4957], ["C", 0.0, 0.3333, 0.4957], ["Si", 0.1667, 0.6667, 0.4527], ["Si", 0.3333, 0.0, 0.4527], ["Si", 0.1667, 0.1667, 0.4527], ["Si", 0.3333, 0.5, 0.4527], ["Si", 0.5, 0.8333, 0.4527], ["Si", 0.5, 0.3333, 0.4527], ["Si", 0.6667, 0.6667, 0.4527], ["Si", 0.8333, 0.0, 0.4527], ["Si", 0.6667, 0.1667, 0.4527], ["Si", 0.8333, 0.5, 0.4527], ["Si", 0.0, 0.8333, 0.4527], ["Si", 0.0, 0.3333, 0.4527], ["C", 1.0, 0.5, 0.4384], ["C", 0.1667, 0.8333, 0.4384], ["C", 0.0, 0.0, 0.4384], ["C", 0.1667, 0.3333, 0.4384], ["C", 0.3333, 0.6667, 0.4384], ["C", 0.3333, 0.1667, 0.4384], ["C", 0.5, 0.5, 0.4384], ["C", 0.6667, 0.8333, 0.4384], ["C", 0.5, 1.0, 0.4384], ["C", 0.6667, 0.3333, 0.4384], ["C", 0.8333, 0.6667, 0.4384], ["C", 0.8333, 0.1667, 0.4384], ["Si", 1.0, 0.5, 0.3953], ["Si", 0.1667, 0.8333, 0.3953], ["Si", 0.0, 0.0, 0.3953], ["Si", 0.1667, 0.3333, 0.3953], ["Si", 0.3333, 0.6667, 0.3953], ["Si", 0.3333, 0.1667, 0.3953], ["Si", 0.5, 0.5, 0.3953], ["Si", 0.6667, 0.8333, 0.3953], ["Si", 0.5, 1.0, 0.3953], ["Si", 0.6667, 0.3333, 0.3953], ["Si", 0.8333, 0.6667, 0.3953], ["Si", 0.8333, 0.1667, 0.3953], ["C", 0.1667, 0.6667, 0.3809], ["C", 0.3333, 0.0, 0.3809], ["C", 0.1667, 0.1667, 0.3809], ["C", 0.3333, 0.5, 0.3809], ["C", 0.5, 0.8333, 0.3809], ["C", 0.5, 0.3333, 0.3809], ["C", 0.6667, 0.6667, 0.3809], ["C", 0.8333, 0.0, 0.3809], ["C", 0.6667, 0.1667, 0.3809], ["C", 0.8333, 0.5, 0.3809], ["C", 0.0, 0.8333, 0.3809], ["C", 0.0, 0.3333, 0.3809], ["H", 0.1667, 0.6667, 0.3565], ["H", 0.3333, 0.0, 0.3565], ["H", 0.1667, 0.1667, 0.3565], ["H", 0.3333, 0.5, 0.3565], ["H", 0.5, 0.8333, 0.3565], ["H", 0.5, 0.3333, 0.3565], ["H", 0.6667, 0.6667, 0.3565], ["H", 0.8333, 0.0, 0.3565], ["H", 0.6667, 0.1667, 0.3565], ["H", 0.8333, 0.5, 0.3565], ["H", 0.0, 0.8333, 0.3565], ["H", 0.0, 0.3333, 0.3565], ["Si", 0.0011, 0.5082, 0.0018], ["Si", 0.17, 0.835, 0.0003], ["Si", 0.9984, 0.9978, 0.9996], ["Si", 0.1709, 0.3314, 0.002], ["Si", 0.3317, 0.6644, 0.0001], ["Si", 0.3325, 0.164, 0.9998], ["Si", 0.4971, 0.4973, 0.999], ["Si", 0.6614, 0.828, 0.9991], ["Si", 0.4973, 0.9996, 0.9989], ["Si", 0.6677, 0.33, 0.9972], ["Si", 0.8305, 0.6661, 1.0], ["Si", 0.825, 0.1568, 0.0013], ["C", 0.1692, 0.6685, 0.0154], ["C", 0.3338, 0.0002, 0.0146], ["C", 0.1654, 0.1634, 0.0146], ["C", 0.3335, 0.4995, 0.0148], ["C", 0.4982, 0.8326, 0.0132], ["C", 0.5011, 0.3324, 0.0127], ["C", 0.6639, 0.664, 0.0139], ["C", 0.8298, 0.9941, 0.0144], ["C", 0.6638, 0.1644, 0.0142], ["C", 0.8299, 0.4993, 0.014], ["C", 0.9995, 0.8316, 0.0137], ["C", 0.9984, 0.3321, 0.0129], ["Si", 0.1675, 0.6674, 0.0579], ["Si", 0.3337, 0.0001, 0.0573], ["Si", 0.1664, 0.1656, 0.0575], ["Si", 0.3338, 0.5001, 0.0576], ["Si", 0.4997, 0.8335, 0.0569], ["Si", 0.5008, 0.3333, 0.0565], ["Si", 0.6661, 0.666, 0.0571], ["Si", 0.8322, 0.9982, 0.0574], ["Si", 0.6654, 0.1662, 0.0572], ["Si", 0.8318, 0.4998, 0.0573], ["Si", 0.9999, 0.8329, 0.0571], ["Si", 0.9996, 0.3331, 0.0572], ["C", 0.1667, 0.5, 0.0716], ["C", 0.3333, 0.8333, 0.0716], ["C", 0.1667, 1.0, 0.0716], ["C", 0.3333, 0.3333, 0.0716], ["C", 0.5, 0.6667, 0.0716], ["C", 0.5, 0.1667, 0.0716], ["C", 0.6667, 0.5, 0.0716], ["C", 0.8333, 0.8333, 0.0716], ["C", 0.6667, 1.0, 0.0716], ["C", 0.8333, 0.3333, 0.0716], ["C", 0.0, 0.6667, 0.0716], ["C", 0.0, 0.1667, 0.0716], ["Si", 0.1667, 0.5, 0.1148], ["Si", 0.3333, 0.8333, 0.1148], ["Si", 0.1667, 1.0, 0.1148], ["Si", 0.3333, 0.3333, 0.1148], ["Si", 0.5, 0.6667, 0.1148], ["Si", 0.5, 0.1667, 0.1148], ["Si", 0.6667, 0.5, 0.1148], ["Si", 0.8333, 0.8333, 0.1148], ["Si", 0.6667, 1.0, 0.1148], ["Si", 0.8333, 0.3333, 0.1148], ["Si", 0.0, 0.6667, 0.1148], ["Si", 0.0, 0.1667, 0.1148], ["C", 0.1667, 0.6667, 0.1292], ["C", 0.3333, 0.0, 0.1292], ["C", 0.1667, 0.1667, 0.1292], ["C", 0.3333, 0.5, 0.1292], ["C", 0.5, 0.8333, 0.1292], ["C", 0.5, 0.3333, 0.1292], ["C", 0.6667, 0.6667, 0.1292], ["C", 0.8333, 0.0, 0.1292], ["C", 0.6667, 0.1667, 0.1292], ["C", 0.8333, 0.5, 0.1292], ["C", 0.0, 0.8333, 0.1292], ["C", 0.0, 0.3333, 0.1292], ["Si", 0.1667, 0.6667, 0.1723], ["Si", 0.3333, 0.0, 0.1723], ["Si", 0.1667, 0.1667, 0.1723], ["Si", 0.3333, 0.5, 0.1723], ["Si", 0.5, 0.8333, 0.1723], ["Si", 0.5, 0.3333, 0.1723], ["Si", 0.6667, 0.6667, 0.1723], ["Si", 0.8333, 0.0, 0.1723], ["Si", 0.6667, 0.1667, 0.1723], ["Si", 0.8333, 0.5, 0.1723], ["Si", 0.0, 0.8333, 0.1723], ["Si", 0.0, 0.3333, 0.1723], ["C", 1.0, 0.5, 0.1865], ["C", 0.1667, 0.8333, 0.1865], ["C", 0.0, 0.0, 0.1865], ["C", 0.1667, 0.3333, 0.1865], ["C", 0.3333, 0.6667, 0.1865], ["C", 0.3333, 0.1667, 0.1865], ["C", 0.5, 0.5, 0.1865], ["C", 0.6667, 0.8333, 0.1865], ["C", 0.5, 1.0, 0.1865], ["C", 0.6667, 0.3333, 0.1865], ["C", 0.8333, 0.6667, 0.1865], ["C", 0.8333, 0.1667, 0.1865], ["Si", 1.0, 0.5, 0.2297], ["Si", 0.1667, 0.8333, 0.2297], ["Si", 0.0, 0.0, 0.2297], ["Si", 0.1667, 0.3333, 0.2297], ["Si", 0.3333, 0.6667, 0.2297], ["Si", 0.3333, 0.1667, 0.2297], ["Si", 0.5, 0.5, 0.2297], ["Si", 0.6667, 0.8333, 0.2297], ["Si", 0.5, 1.0, 0.2297], ["Si", 0.6667, 0.3333, 0.2297], ["Si", 0.8333, 0.6667, 0.2297], ["Si", 0.8333, 0.1667, 0.2297], ["C", 0.1667, 0.6667, 0.2441], ["C", 0.3333, 0.0, 0.2441], ["C", 0.1667, 0.1667, 0.2441], ["C", 0.3333, 0.5, 0.2441], ["C", 0.5, 0.8333, 0.2441], ["C", 0.5, 0.3333, 0.2441], ["C", 0.6667, 0.6667, 0.2441], ["C", 0.8333, 0.0, 0.2441], ["C", 0.6667, 0.1667, 0.2441], ["C", 0.8333, 0.5, 0.2441], ["C", 0.0, 0.8333, 0.2441], ["C", 0.0, 0.3333, 0.2441], ["H", 0.1667, 0.6667, 0.2685], ["H", 0.3333, 0.0, 0.2685], ["H", 0.1667, 0.1667, 0.2685], ["H", 0.3333, 0.5, 0.2685], ["H", 0.5, 0.8333, 0.2685], ["H", 0.5, 0.3333, 0.2685], ["H", 0.6667, 0.6667, 0.2685], ["H", 0.8333, 0.0, 0.2685], ["H", 0.6667, 0.1667, 0.2685], ["H", 0.8333, 0.5, 0.2685], ["H", 0.0, 0.8333, 0.2685], ["H", 0.0, 0.3333, 0.2685], ["N", 0.007, 0.5211, 0.9627], ["Hf", 0.5952, 0.0474, 0.7551], ["Hf", 0.7097, 0.7655, 0.8559], ["O", 0.1717, 0.3274, 0.9639], ["Hf", 0.7926, 0.9, 0.7654], ["O", 0.337, 0.6859, 0.664], ["Ga", 0.7704, 0.2794, 0.8696], ["N", 0.3405, 0.5015, 0.7182], ["O", 0.8418, 0.1751, 0.6637], ["O", 0.6642, 0.1646, 0.7135], ["N", 0.7426, 0.426, 0.8889], ["O", 0.6583, 0.6517, 0.7098], ["O", 0.4586, 0.2608, 0.9114], ["Ga", 0.5013, 0.1793, 0.6887], ["Hf", 0.1662, 0.6867, 0.9342], ["O", 0.0525, 0.2403, 0.9123], ["N", 0.6673, 0.3357, 0.6663], ["N", 0.3342, 0.4193, 0.902], ["Ga", 0.297, 0.084, 0.864], ["N", 0.8404, 0.8867, 0.902], ["O", 0.5436, 0.5645, 0.8433], ["Hf", 0.0322, 0.2407, 0.7654], ["N", 0.1473, 0.9246, 0.8383], ["Ga", 0.8271, 0.8447, 0.9431], ["N", 0.236, 0.3817, 0.7818], ["N", 0.1552, 0.673, 0.7259], ["O", 0.4987, 0.8549, 0.7128], ["O", 0.8269, 0.6706, 0.6623], ["O", 0.0734, 0.8716, 0.713], ["Hf", 0.521, 0.2172, 0.8068], ["O", 0.859, 0.7781, 0.745], ["O", 0.7167, 0.4241, 0.8176], ["Ga", 0.5541, 0.0012, 0.8668], ["O", 0.242, 0.4635, 0.8415], ["N", 0.7831, 0.7815, 0.8071], ["O", 0.0644, 0.5575, 0.8531], ["O", 0.1781, 0.8345, 0.6609], ["Hf", 0.1499, 0.4412, 0.8825], ["O", 0.5338, 0.4758, 0.7836], ["Ga", 0.9884, 0.6889, 0.7401], ["O", 0.3452, 0.1731, 0.6628], ["N", 0.4451, 0.9947, 0.7957], ["Ga", 0.2382, 0.8742, 0.8061], ["O", 0.6078, 0.633, 0.8996], ["O", 0.4053, 0.0083, 0.8858], ["O", 0.185, 0.8332, 0.9635], ["O", 0.8889, 0.5825, 0.7754], ["O", 0.8238, 0.152, 0.9638], ["O", 0.3728, 0.0248, 0.7194], ["Hf", 0.834, 0.5097, 0.9337], ["O", 0.9942, 0.446, 0.9117], ["Hf", 0.8549, 0.3719, 0.6947], ["Hf", 0.0297, 0.1753, 0.6952], ["Hf", 0.4943, 0.6655, 0.6915], ["N", 0.6683, 0.8346, 0.6637], ["Hf", 0.2535, 0.2264, 0.9276], ["O", 0.5771, 0.8437, 0.7723], ["O", 0.4987, 0.0101, 0.9614], ["N", 0.1667, 0.3175, 0.6645], ["O", 0.8241, 0.6683, 0.9611], ["O", 0.327, 0.6581, 0.9623], ["O", 0.4825, 0.4999, 0.9618], ["O", 0.9059, 0.9816, 0.8495], ["Ga", 0.665, 0.5023, 0.6858], ["O", 0.8327, 0.5253, 0.714], ["O", 0.9902, 0.993, 0.9623], ["N", 0.1664, 0.1905, 0.7304], ["Hf", 0.889, 0.0921, 0.886], ["Ga", 0.171, 0.5097, 0.7235], ["Hf", 0.2877, 0.8254, 0.6954], ["Ga", 0.829, 0.3976, 0.7873], ["Hf", 0.0169, 0.8746, 0.8839], ["O", 0.4764, 0.3278, 0.7115], ["O", 0.565, 0.8534, 0.8458], ["Ga", 0.7356, 0.593, 0.7956], ["O", 0.9448, 0.2769, 0.8611], ["N", 0.1704, 0.0751, 0.8954], ["Ga", 0.4771, 0.8379, 0.8069], ["O", 0.9895, 0.3839, 0.7935], ["O", 0.9909, 0.4877, 0.6624], ["Hf", 0.6804, 0.9993, 0.6884], ["O", 0.273, 0.7124, 0.8071], ["O", 0.2881, 0.6404, 0.9045], ["N", 0.9945, 0.3262, 0.7234], ["N", 0.5026, 0.5059, 0.6627], ["Hf", 0.4443, 0.6035, 0.928], ["O", 0.3272, 0.1597, 0.963], ["O", 0.1211, 0.8652, 0.7746], ["Hf", 0.5265, 0.4253, 0.8807], ["Hf", 0.3764, 0.3748, 0.7484], ["Hf", 0.2083, 0.028, 0.7438], ["Ga", 0.9244, 0.5809, 0.8715], ["Hf", 0.375, 0.4134, 0.8175], ["O", 0.6583, 0.2511, 0.771], ["Hf", 0.5564, 0.1503, 0.9282], ["O", 0.992, 0.9985, 0.6642], ["O", 0.8569, 0.6987, 0.8569], ["O", 0.6567, 0.8135, 0.9613], ["Hf", 0.9919, 0.3234, 0.9483], ["O", 0.0013, 0.0454, 0.7826], ["O", 0.4997, 0.0104, 0.6633], ["Ga", 0.9896, 0.9218, 0.815], ["O", 0.3588, 0.186, 0.7748], ["N", 0.6836, 0.329, 0.9574], ["N", 0.8323, 0.9902, 0.7165], ["N", 0.7013, 0.1082, 0.8982], ["Ga", 0.3423, 0.3453, 0.6815], ["N", 0.4087, 0.2677, 0.8434], ["O", 0.6311, 0.164, 0.8405], ["Ga", 0.1384, 0.5234, 0.8166], ["N", 0.0126, 0.7055, 0.9082], ["O", 0.7943, 0.1026, 0.7693], ["Hf", 0.8628, 0.8239, 0.6974]]}, "definitions": "The barrier for holes is the channel's valence edge less the insulator's, and that for electrons is the insulator's conduction edge less the channel's. By our own rule, the glass's valence edge passes over one filled level for every 20 anions, which in oxides usually puts it 0.2 to 0.7 eV under the highest, and with nitrogen can put it further. Its conduction edge passes over up to as many empty levels that are spread over fewer than ten atoms.", "run_times": ["r²SCAN and HSE06 on the channel's crystal (8 atoms): 8 s on 16 vCPUs (Intel Xeon).", "melt, quench and vibrations of the glass with PET-MAD, 6 runs (110 atoms): 937 to 1,235 s each on 4 vCPUs (Intel Xeon).", "r²SCAN relaxation of the glass in the DFT code, 6 runs (110 atoms): 159 to 661 s each on 16 vCPUs (AMD EPYC, Intel Xeon).", "levels of the glass in the DFT code, once with HSE06 and twice with dielectric-dependent PBE0, 6 runs (110 atoms): 504 to 989 s each on 16 vCPUs (AMD EPYC, Intel Xeon).", "melt and quench of the insulator on the channel with PET-MAD, 10 runs (281 atoms): 1,004 to 1,650 s each on 16 vCPUs (AMD EPYC).", "r²SCAN relaxation of the stack in the DFT code, 10 runs (377 atoms): 273 to 536 s each on 16 vCPUs (AMD EPYC, Intel Xeon)."]}